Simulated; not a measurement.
{"formula": "Mg2TaN3", "space_group": "C2/m", "property": "point defect", "of": {"defect": "Tm on Mg's site", "site": ["Mg", "4g", 0, 0.3372, 0]}, "method": {"name": "HSE06 supercell at one k-point, with the atoms held where r²SCAN left them after a search in PBEsol, and corrected for its size, with the 4f electrons of Tm held in the core, as many as Tm³⁺ has", "program": "VASP 6.6.1, with our DFT code for the band gap and the permittivities, and pydefect 0.10.1 for the correction", "known_error": "This sort of defect wasn't checked systematically, but donors' levels deeper than 0.1 eV were 0.3 eV from measured ones on average, and anion vacancies' 0.5 eV; any level at which the 4f shell of Tm gains or loses an electron is missing, and so is any charge that needs one."}, "notes": ["Charges from +1 to −1 were calculated, in a supercell of 96 atoms whose images lie 10.7 Å apart. There, at one mean-value k-point, away from Γ, VASP relaxed twelve defect structures with PBEsol, and then, with r²SCAN, the best at each charge that the defect held. A relaxation stops, often at its first step in the second functional, once it is predicted to gain under 4 meV more in the first or 8 meV in the second, and that gain is counted. One that runs out of steps may have up to 50 meV left. The size correction (after Kumagai and Oba) uses a static permittivity of 22 to 81 by axis. Of three sites it is on the one that is lowest at a charge of +1, by 0.02 and 0.35 eV in PBEsol. Its other charges were started only there, and on another site its levels may differ.", "Only the nearest neighbours are listed, so longer bonds may be left out.", "A shallow level's depth isn't the hybrid's own, since the model takes its mass and permittivity from the study in r²SCAN.", "The remaining notes are on the crystal's structure and ground state.", "The gap in r²SCAN is typically 20 to 30% too narrow, by our tests."], "caution": "Some of these results are doubtful; see the notes after them.", "structure": {"cell": {"a": 5.35, "b": 9.251, "c": 5.351, "beta": 109.64}, "sites": [["Mg", "2a", 0, 0, 0], ["Mg", "2d", 0, 0.5, 0.5], ["Mg", "4g", 0, 0.3372, 0], ["Ta", "4h", 0, 0.168, 0.5], ["N", "4i", 0.2308, 0, 0.7377], ["N", "8j", 0.2479, 0.1743, 0.2672]], "relaxed_in": "r²SCAN", "starting_structure": "a guess, made by putting other elements into another crystal's structure, and relaxing or resizing it with learned potentials"}, "values": {"host_band_gap_eV": 2.13, "stable_charges": [1, 0], "transition_levels": [{"charges": "+1/0", "above_valence_band_eV": 2.13, "below_conduction_band_eV": 0.0, "kind": "shallow donor"}]}, "ground_state": {"method": "r²SCAN", "program": "our DFT code", "energy_above_hull_meV_per_atom": 0, "magnetic_order": "none"}, "notes_on_the_results": {"notes": ["VASP then ran HSE06 on two of the defect's structures and on the perfect cell, with the atoms held. Those are the states that were stable in r²SCAN or might become so, and the hybrid hasn't tested any other charge. The valence-band top is the perfect cell's highest level, moved by r²SCAN's step from its k-point to the true top, and the gap of 2.1 eV is HSE06's by our DFT code. These values leave out spin–orbit coupling, which narrows the ground state's gap by 0.03 eV.", "As the Fermi level rises through the gap, the defect's charge goes from +1 to 0. (+1/0) is shallow: no deeper state of its electron was found, and a hydrogen-like model with a calculated band mass of 0.42 free-electron masses binds it by under 0.01 eV. No negative state was found to be stable in the gap.", "Counting from the valence-band top, the study from r²SCAN's energies, in the same gap, has (+1/0) shallow, under 0.01 eV from the conduction-band bottom by a hydrogen-like model.", "At a charge of +1, it has 6 N at 2.25 to 2.29 Å, where Mg had 6 N at 2.19 to 2.27 Å.", "In HSE06 some of the charge is in a band at a charge of 0, so that state is left out.", "The 4f electrons of Tm are held in the core, so any band edge, level or trapping that they would bring is left out. At a charge of −1 the extra electrons spread widely from each of the search's usual starting structures that settled in PBEsol, whose conduction band lies too low. So four distorted starting structures were relaxed again at a k-point where that band lies 0.34 eV higher. None gave a settled structure with those electrons localised in the gap. A DX centre isn't ruled out.", "These further numbers aren't settled. A state at a charge of 0 isn't counted, since some of the charge is in a band. If it is counted, then by HSE06's own states, at +1 and 0, (+1/0) lies 0.21 eV inside the conduction band. The energy of so spread an electron depends on the cell. At its one k-point, the perfect crystal's lowest empty level lies 0.41 eV above the conduction-band bottom, and the electron gains up to 0.13 eV by exchange with itself."]}, "run_times": {"this_property": ["Our DFT code, r²SCAN single point (12 atoms, 84 k-points): 6 s on 4 vCPUs (AMD EPYC).", "Our DFT code, HSE06 single point with band energies (12 atoms, 84 k-points, bands at 2 k-points): 51 s on 16 vCPUs (AMD EPYC).", "Our DFT code, r²SCAN single point with band energies (12 atoms, 180 k-points, bands at 4 k-points): 6 s on 4 vCPUs (AMD EPYC).", "Our DFT code, r²SCAN DFPT Γ-point phonons, permittivity and Born charges with their ground state (12 atoms, 5×5×5 k-mesh, further k-points of its own for the field's response): 26 s on 16 vCPUs (AMD EPYC).", "pydefect, finite-size charge corrections, 12 runs: 2 to 3 s each on 4 vCPUs, summing to 34 s.", "Its runs, timed or not, include those on the perfect crystal, and the semilocal search for the defect's structures."]}}